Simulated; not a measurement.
{"formula": "ZrRh3Si2", "space_group": "C2/m", "property": "Bader charges", "method": {"name": "r²SCAN, with Bader's analysis of the density", "program": "our DFT code", "known_error": "In our tests on over 100 crystals, our DFT code's and VASP's mean charges of an element differed by 0.01 e in the median, and by about 0.3 e at most, in perchlorates, where our DFT code's match a calculation with all the electrons."}, "notes": ["Sites are numbered by element in the order of the structure's list, and are given only where an element's atoms differ by 0.05 e or more.", "A Bader charge is not an oxidation state: in a salt it's usually smaller, and in an alloy it also counts how the atoms share the space.", "Our own script averages the atoms' charges, and gives any maximum of the density on a bond between two like atoms of a non-metal or metalloid to those atoms.", "Electrons between the atoms, as in an electride, count as an atom's unless the density has a maximum there."], "structure": {"cell": {"a": 15.642, "b": 3.843, "c": 9.537, "beta": 108.75}, "sites": [["Zr", "2a", 0, 0, 0], ["Zr", "4i", 0.1571, 0, 0.6867], ["Rh", "2d", 0, 0.5, 0.5], ["Rh", "4i", 0.0382, 0, 0.3249], ["Rh", "4i", 0.2192, 0, 0.3896], ["Rh", "4i", 0.3213, 0, 0.0413], ["Rh", "4i", 0.383, 0, 0.8064], ["Si", "4i", 0.1963, 0, 0.1292], ["Si", "4i", 0.363, 0, 0.5514], ["Si", "4i", 0.4588, 0, 0.2208]], "relaxed_in": "r²SCAN", "starting_structure": "a calculated one from the Alexandria database"}, "values": {"mean_charges_e": {"Zr": 1.8, "Rh": -1.04, "Si": 0.66}, "charges_of_unlike_sites_e": {"Rh1": -0.97, "Rh2": -1.01, "Rh3": -1.06, "Rh4": -1.19, "Rh5": -0.95, "Si1": 0.48, "Si2": 0.8, "Si3": 0.71}, "mean_basin_volumes_Å3": {"Zr": 14.0, "Rh": 17.9, "Si": 11.4}}, "ground_state": {"method": "r²SCAN", "program": "our DFT code", "energy_above_hull_meV_per_atom": 54, "magnetic_order": "none"}, "run_times": {"this_property": ["Our DFT code, r²SCAN single point with Bader charges (18 atoms, 392 k-points): 28 s on 16 vCPUs (AMD EPYC)."]}}